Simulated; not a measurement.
{"formula": "ScHf2Ir3", "space_group": "P4/mmm", "property": "optical response and colour of a metal", "method": {"name": "r²SCAN", "program": "dft", "known_error": "In our tests on 21 metals, its reflectance near 633 nm missed the measured one by 4 percentage points in the median, but by 19 to 28 in copper, TiN and AuAl₂, and in an earlier test by 38 in VN."}, "notes": ["The spectrum is that of independent particles, without local fields or spin–orbit coupling. The free electrons' damping isn't calculated, but taken as 0.1 eV. The transitions between bands are smeared by 0.1 eV, and their lifetimes, which would smooth peaks and dips, are left out.", "A reflectance is a flat surface's at normal incidence, and the colour is that of its mirror reflection in daylight. They and ε are means over polarisations. The film is free-standing and has that mean ε, and the sunlight is AM1.5G. The sphere is far smaller than the wavelength, and a value for a range is a mean over photon energy.", "The lowest plasmon is taken as the first energy at which ε₁ rises through zero with an ε₂ under 2, or under 5 if that zero is sharp. The strongest peak of energy loss can lie far higher. Over 8 eV ε₁ often grazes zero, so the plasmon can be many eV wide, and another zero could have counted. Its energy hasn't been tested against measurement."], "values": {"unscreened_plasma_energy_of_free_electrons_eV": 5.03, "least_unscreened_plasma_energy_over_polarisations_eV": 3.62, "polarisation_of_plasmon_and_onset": "along c", "lowest_plasmon_eV": 13.84, "interband_onset_eV": null, "reflectance_percent": {"450 nm": 44, "550 nm": 47, "633 nm": 56, "650 nm": 56}, "permittivity_at_633_nm": {"ε1": -0.59, "ε2": 21}, "interband_ε2": {"0.5 eV": 44, "0.75 eV": 30, "1 eV": 25, "1.25 eV": 22, "1.5 eV": 19, "2 eV": 19, "3 eV": 14, "5 eV": 16}, "plasmonic_quality_−ε1/ε2_at_633_nm": 0.03, "colour_CIELAB": {"L*": 75, "a*": 6, "b*": 4, "C*": 7}, "sunlight_absorbed_by_an_opaque_piece_percent": 42, "daylight_through_a_10_nm_film_percent": 27, "width_of_hyperbolic_range_eV": 0.0, "absorption_of_a_small_sphere_in_water_um2_per_um3": {"400 to 700 nm": 15, "700 to 1350 nm": 5.5}, "mean_interband_ε2_from_800_to_2500_nm": 26}, "structure": {"cell": {"a": 3.109, "c": 10.623}, "sites": [["Sc", "1a", 0, 0, 0], ["Hf", "2g", 0, 0, 0.3296], ["Ir", "1d", 0.5, 0.5, 0.5], ["Ir", "2h", 0.5, 0.5, 0.1676]], "relaxed_in": "r²SCAN", "starting_structure": "a calculated one from the Alexandria database"}, "ground_state": {"method": "r²SCAN", "program": "dft", "energy_above_hull_meV_per_atom": 54, "magnetic_order": "none"}, "notes_on_the_results": {"notes": ["The free electrons' plasma energy is 5.03 eV (3.6 across c and 7.0 along c). The plasmon is given for light polarised along c, where the crystal conducts best. That polarisation's ε₁ first rises through zero at 2.27 eV, but with an ε₂ of 7.4 that is too damped to count as a plasmon. The lowest zero that is sharp, or has little loss, is the plasmon at 13.84 eV.", "Up to 8 eV, the mean ε₂ of the transitions between bands has a local peak of 16 at 4.9 eV. For light polarised along c, the ε₂ of the transitions between bands is already over 1 at 0.3 eV, the lowest energy that is looked at, so no onset is given. A clear window, in which it stays under 1 just above the plasmon, is looked for only where the plasmon lies under 5 eV.", "At 633 nm, by axis, ε is 0.86 + 27i across c and −3.5 + 9.5i along c. Depending on the polarisation, it reflects 58% across c and 51% along c, a contrast of 7 points.", "The absorption of a small sphere of it in water has no strong, clear peak between 0.5 and 5 eV, but rises to 33 μm² per μm³ by 5 eV. The sphere's plasmon needs ε₁ near −3.5 and a small ε₂.", "From 0.85 eV to 2.26 eV, ε₁ is negative for one polarisation and positive for another, and that is the widest of several such stretches. But to count as hyperbolic it has to be larger in size than ε₂ in both, and no such range is 0.05 eV wide. Within that stretch it comes nearest at 1.72 eV, where ε is 9.5 + 25i across c and −4.6 + 7.8i along c."]}, "run_times": {"this_property": ["r²SCAN single point with independent-particle optics (6 atoms, 588 k-points, 147-point k-mesh for the optics, 120 bands, k·p interpolation between the k-points): 83 s on 4 vCPUs (Intel Xeon)."]}}